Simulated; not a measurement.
{"formula": "Ti10Ga3As3", "space_group": "P-62m", "property": "plasma frequency and Fermi velocity", "method": {"name": "r²SCAN", "program": "The DFT code and BoltzTraP2 26.3.1", "known_error": "In our tests on 28 metals, its plasma frequencies missed the measured ones by 13% in the median and were mostly too high, most of all in the magnets Fe and FeSn, at 1.7 and 2.6 times the measured."}, "notes": ["BoltzTraP2 interpolated the bands from 190 irreducible k-points. The sums over the Fermi surface are at 300 K, without spin–orbit coupling. The plasma frequency is Drude's, unscreened. All electrons are taken to have one mean free path λ, which isn't calculated. Correlations that make electrons heavier are left out."], "values": {"plasma_frequency_eV": 2.22, "rms_fermi_velocity_1e5_m_per_s": 2.37, "resistivity_times_mean_free_path_1e-16_ohm_m2": 25.2, "lowest_plasma_frequency_eV": 1.9, "highest_plasma_frequency_eV": 2.76, "resistivity_times_mean_free_path_along_best_axis_1e-16_ohm_m2": 17.4, "resistivity_times_mean_free_path_along_worst_axis_1e-16_ohm_m2": 32.6}, "structure": {"cell": {"a": 7.546, "c": 5.187}, "sites": [["Ti", "3f", 0.2508, 0, 0], ["Ti", "3g", 0.7501, 0, 0.5], ["Ti", "4h", "1/3", "2/3", 0.2499], ["Ga", "3f", 0.6112, 0, 0], ["As", "3g", 0.3894, 0, 0.5]], "relaxed_in": "r²SCAN", "starting_structure": "a calculated one, made by putting other elements into a structure from the Materials Project or the Crystallography Open Database and relaxing it with the learned potential PET-OMat"}, "ground_state": {"method": "r²SCAN", "program": "dft", "energy_above_hull_meV_per_atom": 2, "magnetic_order": "none"}, "notes_on_the_results": {"notes": ["The plasma frequency is 1.90 eV in the ab plane and 2.76 along c, with a root mean square of 2.22. On their own k-mesh, these sums have 0.54 states per eV and atom at the Fermi level.", "The resistivity times λ is 32.6 × 10⁻¹⁶ Ω m² in the ab plane and 17.4 along c, with a harmonic mean of 25.2."]}, "run_times": {"this_property": ["r²SCAN single point with band energies, 5 runs (16 atoms, 216 k-points): from 12 s (bands at 35 k-points) to 52 s (bands at 320 k-points) on 16 vCPUs (AMD EPYC), summing to 2.7 min.", "BoltzTraP2, band interpolation and Boltzmann transport, 3 runs (16 atoms, 9 bands): from 4 s (35 irreducible k-points) to 4 s (190 irreducible k-points) on 4 vCPUs (AMD EPYC), summing to 12 s.", "Together these used 45 vCPU-minutes."]}}